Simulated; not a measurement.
{"formula": "GaRhMoO6", "space_group": "P4_2nm", "property": "relaxed structure and formation energy", "method": {"name": "r²SCAN", "program": "dft", "known_error": "On oxides and halides in our tests, it missed measured formation enthalpies by 0.07 eV per atom and volumes by 1% on average. Its competing phases and elements may have used one too. Put on one zero, their energies agreed within 0.13 meV per atom in nine of ten, but about one magnetic run in fifty ended in another state."}, "notes": ["A learned potential took the relaxation's first steps, and DFT finished it. No distortion of lower symmetry was looked for, except any that an order of spins or orbitals brings, so the crystal may be unstable against one.", "The hull is built from a list of measured and predicted phases of these elements, in the same method. Most of those were relaxed by a learned potential and then loosely by DFT, which in a few left the potential's cell as it was.", "In our tests the cohesive energies of 22 transition metals missed by 0.4 eV per atom on average, and a compound carries its elements' errors in proportion.", "A label such as O1 counts that element's sites, in the structure's order.", "Our list of phases has no other structure of this formula, so none was compared."], "caution": "Some of these results are doubtful; see the notes after them.", "values": {"formation_energy_eV_per_atom": -1.714, "energy_above_hull_meV_per_atom": 43, "cohesive_energy_eV_per_atom": 5.15, "band_gap_eV": 0.41, "gap_is_direct": true, "least_direct_gap_eV": 0.41, "density_g_per_cm3": 6.39, "volume_Å3_per_atom": 10.52, "magnetic_order": "none", "dimensions_of_bonding": 3, "is_polar": true, "nearest_neighbours_Å": {"Mo–O": 1.9, "Ga–O": 1.94, "Rh–O": 2.0}, "neighbours": {"Ga": "6 O (2 at 1.94, 2 at 1.95 and 2 at 1.99 Å) [GaO₆ octahedron, angles 78 to 99°]", "Rh": "6 O (2 at 2.00, 2 at 2.01 and 2 at 2.05 Å) [RhO₆ octahedron, angles 80 to 99°]", "Mo": "6 O (2 at 1.90, 2 at 1.92 and 2 at 1.96 Å) [MoO₆ octahedron, angles 81 to 95°]", "O1": "1 Mo at 1.92 Å, 1 Ga at 1.99 Å and 1 Rh at 2.01 Å", "O2": "1 Ga at 1.95 Å, 1 Mo at 1.96 Å and 1 Rh at 2.00 Å", "O3": "1 Mo at 1.90 Å, 1 Ga at 1.94 Å and 1 Rh at 2.05 Å"}, "shortest_distances_of_other_pairs_Å": {"Rh–Mo": 2.93, "Ga–Rh": 2.96, "Ga–Mo": 3.01}, "lowest_mixture_of_other_formulas": [{"formula": "Ga2Mo3O12", "space_group": "Pbcn", "share_of_atoms": 0.472, "formation_energy_eV_per_atom": -2.079, "structure_is_by_analogy": true}, {"formula": "GaRhO3", "space_group": "P6_3/mmc", "share_of_atoms": 0.278, "formation_energy_eV_per_atom": -1.503, "structure_is_from": "our own calculations"}, {"formula": "Rh2MoO6", "space_group": "P4_2/mnm", "share_of_atoms": 0.25, "formation_energy_eV_per_atom": -1.43, "structure_is_from": "the Materials Project"}], "energy_above_that_mixture_meV_per_atom": 43}, "structure": {"cell": {"a": 4.612, "c": 8.906}, "sites": [["Ga", "2a", 0, 0, 0], ["Rh", "2a", 0, 0, 0.3326], ["Mo", "2a", 0, 0, 0.6619], ["O", "4c", 0.1915, 0.1915, 0.8259], ["O", "4c", 0.1996, 0.1996, 0.1626], ["O", "4c", 0.2024, 0.2024, 0.5092]], "relaxed_in": "r²SCAN", "before_relaxation": {"source": "a calculated one from the Alexandria database", "space_group": "P4_2nm", "cell": {"a": 4.67, "c": 9.095}, "sites": [["Ga", "2a", 0, 0, 0], ["Rh", "2a", 0, 0, 0.3314], ["Mo", "2a", 0, 0, 0.663], ["O", "4c", 0.1918, 0.1918, 0.8261], ["O", "4c", 0.1982, 0.1982, 0.162], ["O", "4c", 0.2002, 0.2002, 0.5076]]}}, "notes_on_the_results": {"notes": ["With a gap as narrow as this crystal's, r²SCAN can put the wrong valley lowest, as it does in Ge.", "Through its 6 O, Ga shares edges with 1 Rh and 1 Mo, and corners with 4 Rh and 4 Mo. Through its 6 O, Rh shares edges with 1 Ga and 1 Mo, and corners with 4 Ga and 4 Mo. Through its 6 O, Mo shares edges with 1 Ga and 1 Rh, and corners with 4 Ga and 4 Rh.", "The formation energy is relative to α-Ga, fcc Rh, bcc Mo and O₂ molecules.", "No moments survive from a start with parallel spins.", "The band gap is direct, at A.", "In r²SCAN, a gap as narrow as this crystal's is often half the real one, or less."]}, "run_times": {"relaxation_and_ground_state": ["The learned potential PET-MAD, first guess at the structure, which DFT may not use (18 atoms): 11 s on 4 vCPUs (Intel Xeon).", "r²SCAN single point, 3 runs (18 atoms): from 20 s (192 k-points) to 30 s (256 k-points) on 4 vCPUs (AMD EPYC), summing to 71 s.", "r²SCAN relaxation (18 atoms, 100 k-points, 8 steps): 29 s on 4 vCPUs (AMD EPYC).", "r²SCAN single point with band energies (18 atoms, 128 k-points, bands at 73 k-points): 14 s on 16 vCPUs (AMD EPYC).", "r²SCAN single point with band energies (18 atoms, 128 k-points, bands at 13 k-points): 18 s on 4 vCPUs (AMD EPYC).", "Together these used 12 vCPU-minutes."]}}